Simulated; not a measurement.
{"series": "A metal's adatom takes a ligand from the terrace and desorbs (the metal and its face: Nb on Nb(110); the element that it takes: F; the atoms of that element that it already has: 1; the atoms of that element on the cell's terrace: 1)", "what_changes": "its other ligands, which are O atoms", "about": "These values are gathered from the members' own records, and the series may have further members that aren't given here. A pair of members is compared in the methods that have both. The methods disagree on it if two put it in opposite orders, each by more than any stated margin, and it's otherwise too close to tell if one is within that margin. Signs are counted likewise. A percentage is null where the mean size is within the margin. Agreement between methods doesn't show that they're right.", "quantities": [{"quantity": "the barrier to the ligand's uptake, from the lowest earlier minimum, in eV", "methods_and_checks": ["Plane-wave PAW DFT on slabs in the DFT code, with no zero-point terms. A learned potential proposed the structures, r²SCAN+rVV10 converged them, and any other method is a single point on those. This sort of step hasn't been checked against measurements. In a related check of 14 measured bonds of H, O, Cl and I atoms to metals, r²SCAN+rVV10 overbound by a mean 12% (28% in the four with a halogen), where RPBE erred by 5%. RPBE has no dispersion term, so can put a state that dispersion binds, as it does a large adsorbed molecule, far too high. The methods' agreement is therefore also counted without it. Each member's path starts from just one arrangement. So a difference of several tenths of an eV, or as much as a barrier itself, may only reflect the side from which the ligand comes, or a missed path."], "members": [{"member": "0", "note": "Its own record lists a doubt. The barrier counts from before a move of 3.9 Å to the path's start, whose own saddle wasn't located. ", "r²SCAN+rVV10": 0.49, "rev-vdW-DF2": 0.41, "RPBE": 0.39}, {"member": "1", "note": "Its own record lists a doubt. One of its adsorbed product's ligands still sits in a hollow of the terrace. The barrier counts from before a move of 2.0 Å to the path's start, whose own saddle wasn't located. ", "r²SCAN+rVV10": 0.67, "rev-vdW-DF2": 0.61, "RPBE": 0.62}], "agreement": {"margin": 0.03, "all methods but RPBE": {"on_each_member's_sign": {"agree": 2, "disagree": 0}, "on_each_pair's_order": {"agree": 1, "disagree": 0}}, "all methods": {"on_each_member's_sign": {"agree": 2, "disagree": 0}, "on_each_pair's_order": {"agree": 1, "disagree": 0}}, "rev-vdW-DF2 against r²SCAN+rVV10": {"on_each_member's_sign": {"agree": 2, "disagree": 0}, "on_each_pair's_order": {"agree": 1, "disagree": 0}, "mean_difference": -0.07, "mean_absolute_difference_as_percent_of_the_mean_size": 12.1, "mean_absolute_difference_in_changes_between_members_as_percent_of_their_mean_size": 11.1}, "RPBE against r²SCAN+rVV10": {"on_each_member's_sign": {"agree": 2, "disagree": 0}, "on_each_pair's_order": {"agree": 1, "disagree": 0}, "mean_difference": -0.075, "mean_absolute_difference_as_percent_of_the_mean_size": 12.9, "mean_absolute_difference_in_changes_between_members_as_percent_of_their_mean_size": 27.8}}}, {"quantity": "the reaction energy of the ligand's uptake, to the lowest adsorbed product found, in eV", "methods_and_checks": ["Plane-wave PAW DFT on slabs in the DFT code, with no zero-point terms. A learned potential proposed the structures, r²SCAN+rVV10 converged them, and any other method is a single point on those. This sort of step hasn't been checked against measurements. In a related check of 14 measured bonds of H, O, Cl and I atoms to metals, r²SCAN+rVV10 overbound by a mean 12% (28% in the four with a halogen), where RPBE erred by 5%. RPBE has no dispersion term, so can put a state that dispersion binds, as it does a large adsorbed molecule, far too high. The methods' agreement is therefore also counted without it."], "members": [{"member": "0", "note": "Its own record lists a doubt.", "r²SCAN+rVV10": -0.25, "rev-vdW-DF2": -0.41, "RPBE": -0.48}, {"member": "1", "note": "Its own record lists a doubt. One of its adsorbed product's ligands still sits in a hollow of the terrace.", "r²SCAN+rVV10": 0.58}]}, {"quantity": "the desorption energy of the lowest adsorbed product found, in eV", "methods_and_checks": ["Plane-wave PAW DFT on slabs in the DFT code, with no zero-point terms. A learned potential proposed the structures, r²SCAN+rVV10 converged them, and any other method is a single point on those. This sort of step hasn't been checked against measurements. In a related check of 14 measured bonds of H, O, Cl and I atoms to metals, r²SCAN+rVV10 overbound by a mean 12% (28% in the four with a halogen), where RPBE erred by 5%. RPBE has no dispersion term, so can put a state that dispersion binds, as it does a large adsorbed molecule, far too high. The methods' agreement is therefore also counted without it."], "members": [{"member": "0", "note": "Its own record lists a doubt.", "r²SCAN+rVV10": 4.6, "rev-vdW-DF2": 4.59, "RPBE": 3.54}, {"member": "1", "note": "Its own record lists a doubt. One of its adsorbed product's ligands still sits in a hollow of the terrace.", "r²SCAN+rVV10": 4.42, "rev-vdW-DF2": 3.92}]}, {"quantity": "the reaction energy, to the product in the gas, in eV", "methods_and_checks": ["Plane-wave PAW DFT on slabs in the DFT code, with no zero-point terms. A learned potential proposed the structures, r²SCAN+rVV10 converged them, and any other method is a single point on those. This sort of step hasn't been checked against measurements. In a related check of 14 measured bonds of H, O, Cl and I atoms to metals, r²SCAN+rVV10 overbound by a mean 12% (28% in the four with a halogen), where RPBE erred by 5%. RPBE has no dispersion term, so can put a state that dispersion binds, as it does a large adsorbed molecule, far too high. The methods' agreement is therefore also counted without it."], "members": [{"member": "0", "note": "Its own record lists a doubt.", "r²SCAN+rVV10": 4.35, "rev-vdW-DF2": 4.18, "RPBE": 3.06}, {"member": "1", "note": "Its own record lists a doubt. One of its adsorbed product's ligands still sits in a hollow of the terrace.", "r²SCAN+rVV10": 5.0, "rev-vdW-DF2": 4.44, "RPBE": 3.01}], "agreement": {"margin": 0.03, "all methods but RPBE": {"on_each_member's_sign": {"agree": 2, "disagree": 0}, "on_each_pair's_order": {"agree": 1, "disagree": 0}}, "all methods": {"on_each_member's_sign": {"agree": 2, "disagree": 0}, "on_each_pair's_order": {"agree": 0, "disagree": 1}}, "rev-vdW-DF2 against r²SCAN+rVV10": {"on_each_member's_sign": {"agree": 2, "disagree": 0}, "on_each_pair's_order": {"agree": 1, "disagree": 0}, "mean_difference": -0.365, "mean_absolute_difference_as_percent_of_the_mean_size": 7.8, "mean_absolute_difference_in_changes_between_members_as_percent_of_their_mean_size": 60.0}, "RPBE against r²SCAN+rVV10": {"on_each_member's_sign": {"agree": 2, "disagree": 0}, "on_each_pair's_order": {"agree": 0, "disagree": 1}, "mean_difference": -1.64, "mean_absolute_difference_as_percent_of_the_mean_size": 35.1, "mean_absolute_difference_in_changes_between_members_as_percent_of_their_mean_size": 107.7}}}]}